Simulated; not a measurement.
{"formula": "Ca2Y3Si3O13", "space_group": "P6_3/m", "property": "refractive index and optical absorption", "method": {"name": "r²SCAN by independent particles, moved to HSE06's gap, without excitons, local fields, phonons or spin–orbit coupling", "program": "dft", "known_error": "We have no test on magnets, and in our tests on 54 other crystals with direct gaps over 1.2 eV, it missed the refractive index measured below the gap by 3% on average."}, "notes": ["The onsets share the error of HSE06's gap. We have no test on such magnets, and in our tests on 44 magnetic insulators of 3d metals HSE06 missed the measured gap by 0.7 eV on average.", "Coordinates of k are in the reciprocal axes of the conventional cell.", "The remaining notes are on the crystal's structure and ground state.", "Where the moments lie on non-metals, the gap in r²SCAN can be far narrower than a hybrid functional's.", "r²SCAN can choose the wrong magnetic order, or give one to a crystal that really has none."], "caution": "Some of these results are doubtful; see the notes after them.", "structure": {"cell": {"a": 9.392, "c": 6.848}, "sites": [["Ca", "4f", "1/3", "2/3", 0.0023], ["Y", "6h", 0.0057, 0.2567, 0.25], ["Si", "6h", 0.3873, 0.3651, 0.25], ["O", "2a", 0, 0, 0.25], ["O", "6h", 0.1755, 0.7008, 0.25], ["O", "6h", 0.5275, 0.1147, 0.25], ["O", "12i", 0.0891, 0.3277, 0.5647]], "relaxed_in": "r²SCAN", "starting_structure": "a calculated one from the Materials Project"}, "values": {"refractive_index_at_long_wavelengths": 1.9, "electronic_permittivity": 3.61, "refractive_index_at_589_nm": 1.86, "refractive_index_at_589_nm_by_polarisation": {"across c": 1.9, "along c": 1.8}, "birefringence_at_long_wavelengths": 0.12, "birefringence_at_589_nm": 0.108, "abbe_number": null, "onset_of_direct_absorption_at_1_per_μm_eV": 1.48, "onset_above_band_gap_eV": 0.01, "onset_of_direct_absorption_at_10_per_μm_eV": 2.48, "direct_absorption_at_589_nm_per_μm": 7.3, "efficiency_of_an_ideal_solar_cell_0.5_μm_thick_by_direct_absorption_percent": 31.5}, "ground_state": {"method": "r²SCAN", "program": "dft", "energy_above_hull_meV_per_atom": 37, "magnetic_order": "ferromagnetic", "kind_of_order_is_decided_in_this_method": false}, "notes_on_the_results": {"notes": ["Every transition is moved up by 1.11 eV, which makes the least direct gap 1.48 eV, as in HSE06. That is also its band gap, to within 0.02 eV.", "The transition across r²SCAN's least direct gap, at a point near k = (0.25, 0.19, 0), is weak: its Kane energy 2|p|²/m is 0.02 eV, as a mean over polarisations (0.03 across c and 0.00 along c). No transition at that point up to 3.0 eV higher has a mean Kane energy of 1 eV.", "Some polarisation reaches 1 per μm at 1.48 eV, and at 1.79 eV all of them do, a spread of 0.31 eV. By axis, it is first reached at 1.48 eV across c and 1.79 eV along c.", "Up to 8 eV, the mean ε₂, smoothed by 0.1 eV, has peaks of 1.6 at 1.7 eV and 1.1 at 2.6 eV.", "Light of 589 nm lies above the direct gap, so the index there is the real part of a complex one, which we haven't tested and which can change fast with the wavelength. The mean index doesn't rise from 656 nm to 486, where it is 1.80 and 1.64, so it has no Abbe number.", "Sunlight (AM1.5G) offers 30.3 mA/cm² above the band gap of 1.47 eV, of which a film 500 nm thick on a mirror, with no reflection at its front, absorbs 29.3. With only the radiative loss of a perfect absorber with that gap, a film's efficiency would be 31.5%. That is as uncertain as the absorption near the edge.", "The shift exceeds the gap that it corrects, so the strength of the absorption near the edge is uncertain. Where that absorption is strong, the index is uncertain too, even at long wavelengths. In a magnet one shift for all transitions is crude, and those within an ion's own shell, which colour many such crystals, are missing.", "The remaining notes are on the crystal's structure and ground state.", "The magnetic order is undecided, since the lowest states are too close to rank with confidence."]}, "run_times": {"this_property": ["HSE06 single point with band energies (42 atoms, 3×3×3 k-mesh, bands at 6 k-points, spin-polarised): 65 s on 32 vCPUs (AMD EPYC).", "r²SCAN single point with independent-particle optics (42 atoms, 96 k-points, 311 bands, k·p interpolation between the k-points, spin-polarised): 1.7 min on 16 vCPUs (AMD EPYC).", "r²SCAN single point with independent-particle optics (42 atoms, 96 k-points, 1 k-point for the optics, 98 empty bands, spin-polarised): 54 s on 16 vCPUs (AMD EPYC).", "Together these used 76 vCPU-minutes."]}}